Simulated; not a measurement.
{"subject": "Diffusion of one Ta adatom at a close-packed step of Au(100)", "series": ["Adatoms at a close-packed step of Au(100), in which the adatom changes", "Ta adatoms at a close-packed step of metals' fcc (100) faces, in which the substrate's metal changes"], "substrate": "The cell has Au₈₀ and one adatom, in 11.60 × 13.29 Å at 84°, and is 24.1 Å high. It was cut from the fcc crystal (a = 4.101 Å in r²SCAN+rVV10), with close-packed rows along x, and its lowest 40 atoms are held. The slab is the vicinal (9 1 1) face, whose straight steps have no kinks and lie only four or five rows apart. The clean slab was relaxed in each semilocal method, also from one random shake, which found nothing lower by over 0.02 eV. No other reconstruction was tried, whatever the real face does.", "method": {"r²SCAN+rVV10": "Plane-wave PAW in the DFT code, with a cutoff of 450 eV (the middle of a smooth one), 3 × 3 k-points centred on Γ, Gaussian smearing of 0.15 eV extrapolated to zero, and a dipole correction. Sites and saddles were run without spin, unless a test of each found a lower magnetic state. Each site and saddle is converged to 0.03 eV/Å on DFT's own forces, and each saddle's DFT curvature along its path is negative or nearly zero, unless a doubt says otherwise. Forces had an SCF tolerance of 1e-6 eV an atom, which is looser than the default. Each energy had the default, and the program's search for lower electronic states.", "PBEsol": "Converged in the same way at its own lattice constant (-0.4%), with a cutoff of 420 eV. Its points began at r²SCAN+rVV10's, and it had no search of its own for other sites or paths.", "RPBE": "Converged in the same way at its own lattice constant (+2.4%), with a cutoff of 420 eV. Its points began at r²SCAN+rVV10's, and it had no search of its own for other sites or paths.", "search": "The learned potential PET-MAD-S v1.6.0, corrected to this case's 8 r²SCAN+rVV10 points, proposed the structures. From 18 unlike places it found 1 site and traced 1 path between sites. Exchange with the surface's atoms isn't covered. Every energy here is DFT's, but which sites a saddle joins, and the stability of each point in other directions, rest on that corrected potential.", "left_out": "The energies have no zero-point or thermal part, and no spin–orbit coupling. The cell is neutral, and the surface has no defects but those named."}, "known_errors": ["Against 5 measured barriers along steps, r²SCAN+rVV10's median error is 35% (0.27 eV), and against 10 measured Ehrlich–Schwoebel barriers it is 0.15 eV (120% of their mean size), with 0.68 eV the worst. PBEsol's are 39% and 136%, and RPBE's 30% and 98%. Always guessing the median measured value would err by 18% and 0.05 eV (44%), so both miss our marks. It was noticed afterwards that one measured descent probably counts from a trap at the step's brink. Counted so, r²SCAN+rVV10's median error falls to 0.10 eV (85%), which still misses. Real steps have kinks, at which descent can be easier. On flat faces, mostly of metals, r²SCAN+rVV10's barriers have a median error of 26% against 87 measurements, which misses our mark of 20%.", "Against 26 measured adsorption energies of metal atoms, nearly all on metals, r²SCAN+rVV10's median error is 26% (0.53 eV; always guessing the measured median gives 15%), and it binds too strongly in 21. That misses our mark of 10%.", "A harder search from other starts, begun on another potential, was made for 7 random cases of this sort (1 slower one had not ended, and may do worse). It changed none of 27 barriers by over 0.03 eV, and 1 more had a value in only one of the searches. Rearranged structures are only met by chance, and it met one over 0.1 eV below the usual search's lowest in none of those cases.", "In 4 random cases at steps, one more layer with a finer k-mesh and more vacuum changed barriers by a mean of 0.02 eV (4% of their mean size) and at most 0.05 eV, and adsorption energies by a mean of 0.01 eV (1% or less of their mean size) and at most 0.01 eV. It changed one case's Ehrlich–Schwoebel barriers by more, from +0.09 to -0.06 eV by a hop, and from -0.07 to -0.16 by exchange. Wider terraces weren't tried. "], "meanings": "An adsorption energy is from the clean slab and the free atom, and is negative where the atom binds. The terrace's hop runs along the step, between the first and second rows behind the edge's own. A barrier for descending counts from the lowest site at the brink, or from the terrace's if the brink has none. An Ehrlich–Schwoebel barrier is the descent's saddle less that of the terrace's hop. In an exchange the adatom takes the place of an atom of the edge, and pushes it out to the step's foot. Exchange on the terrace and along the foot isn't covered, though on some (100) faces it is the terrace's easier move.", "doubts": ["Some of these results are doubtful; see the notes after them."], "energies_eV": {"adsorption energy in the rearranged structure": {"r²SCAN+rVV10": -7.838, "PBEsol": -8.55, "RPBE": -7.623}}, "not_found": ["r²SCAN+rVV10 has no barrier for hopping on the terrace, as its search found no stable site or no path for that.", "r²SCAN+rVV10 has no barrier for hopping along the step's foot, as the paths that were tried lead down into a rearranged structure.", "r²SCAN+rVV10 has no barrier for descending by a hop, as the paths that were tried lead down into a rearranged structure."], "agreement_between_methods": ["They agree on the sign of each energy that more than one of them gives."], "sites_and_saddles_in_r²SCAN+rVV10": {"rearranged structure": {"nearest_neighbours_A": "1 Au at 2.60, 2 Au at 2.77, 2 Au at 2.78, 2 Au at 2.79, 1 Au at 2.87, 1 Au at 2.88, 2 Au at 2.96", "distance_beyond_the_edge's_row_A": 4.3, "height_over_the_edge's_row_A": -2.05, "most_displaced_atom_of_the_slab": "Au, by 2.77 Å, with its neighbours 1 Ta at 2.60 Å", "adatom's_Bader_charge_e": 1.79, "adatom's_Hirshfeld_moment_muB": 0.0, "change_in_the_work_function_eV": -0.17, "atoms_around_the_adatom_A": "Ta 0.00 0.00 0.00; Au 0.00 -1.18 2.31; Au 1.43 -1.07 -2.12; Au -1.43 -1.07 -2.12; Au -1.45 1.22 2.03; Au 1.45 1.22 2.03; Au 1.47 1.79 -1.54; Au -1.48 1.79 -1.54; Au -2.86 -0.21 0.12; Au 2.87 -0.21 0.12; Au 1.40 -2.59 0.27; Au -1.40 -2.60 0.26; Au 0.00 3.15 0.58; Au 0.00 0.75 -3.86"}}, "clean_surface": {"work_function_eV": {"r²SCAN+rVV10": 5.13, "PBEsol": 5.18, "RPBE": 4.89}}, "free_atom": {"moment_muB": {"r²SCAN+rVV10": 3.0, "PBEsol": 3.0, "RPBE": 3.0}}, "notes_on_the_results": {"doubts": ["At the rearranged structure an atom far from the adatom has moved by 2.5 Å, so its energy probably depends on the cell's size."]}, "run_times": ["r²SCAN+rVV10 relaxation of a bulk metal in the DFT code (1 atoms): 8 s on 8 vCPUs (AMD EPYC).", "r²SCAN+rVV10 relaxation of a clean slab (80 atoms): 1,035 s on 16 vCPUs (AMD EPYC 9755).", "search for sites and paths on the learned potential PET-MAD-S v1.6.0 (81 atoms): 233 s on 8 vCPUs (Intel Xeon).", "r²SCAN+rVV10 single points that steer the search in the DFT code, 3 runs (81 atoms): 11 to 21 s each on one H100.", "search for sites and paths on the learned potential PET-MAD-S v1.6.0, corrected to the DFT points so far, 2 runs (81 atoms): 225 to 326 s each on 8 vCPUs (AMD EPYC, Intel Xeon).", "r²SCAN+rVV10 points that settle a minimum, and its search for lower states, in the DFT code (81 atoms): 43 s on one H100.", "r²SCAN+rVV10 single point of a clean slab, with the search for lower states, in the DFT code (80 atoms): 721 s on 16 vCPUs (AMD EPYC).", "r²SCAN+rVV10 states of a free atom in the DFT code (1 atoms): 49 s on 8 vCPUs (AMD EPYC).", "PBEsol relaxation of a bulk metal in the DFT code (1 atoms): 7 s on 8 vCPUs (AMD EPYC).", "PBEsol relaxation of a clean slab, 2 runs (80 atoms): 87 to 817 s each on 16 vCPUs (Intel Xeon 6975P-C, Intel Xeon Platinum 8488C).", "PBEsol single point of a clean slab, with the search for lower states, in the DFT code (80 atoms): 424 s on 16 vCPUs (Intel Xeon 6975P-C).", "PBEsol states of a free atom in the DFT code (1 atoms): 16 s on 8 vCPUs (AMD EPYC).", "PBEsol points that settle a minimum, and its search for lower states, in the DFT code (81 atoms): 33 s on one H100.", "RPBE relaxation of a bulk metal in the DFT code (1 atoms): 7 s on 8 vCPUs (AMD EPYC).", "RPBE relaxation of a clean slab, 2 runs (80 atoms): 122 to 603 s each on 16 vCPUs (AMD EPYC 9755).", "RPBE single point of a clean slab, with the search for lower states, in the DFT code (80 atoms): 672 s on 16 vCPUs (AMD EPYC 9755).", "RPBE states of a free atom in the DFT code (1 atoms): 17 s on 8 vCPUs (AMD EPYC).", "RPBE points that settle a minimum, and its search for lower states, in the DFT code (81 atoms): 45 s on one H100."]}